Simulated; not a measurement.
{"material": "amorphous SiO₂/largely crystalline HfO₂ with an oxide layer of 50% Ca and 50% La, at 3.6×10¹⁴ cations/cm²", "family": "thinner and thicker dipole layers between amorphous silica and largely crystalline hafnia", "design": {"dopant": "Ca", "codopant": "La", "share": 50, "cations": 4}, "added_cations_1e14_per_cm2": {"Ca": 1.81, "La": 1.81}, "method": "Learned potentials made this structure. NEP89 quenched the two films, and PET-MAD relaxed them, and then, with every mass set to 25 u, melted the middle of the stack at 5000 K, held it at 3200 K for 4.5 ps, cooled it to 1400 K in 9 ps and then to 100 K, and relaxed it. r²SCAN at 500 eV (PAW, Γ point, dipole correction) then relaxed it for up to 12 steps, towards 0.12 eV/Å. Atoms tagged 0 stayed where the potentials put them, and those tagged 2 moved as one body. The undoped stacks' and crystalline oxides' values were calculated beforehand in the DFT code, with the same PAW files. A threshold shift is the vacuum step of a blank, which is the same stack with a layer of HfO₂, less this stack's. The blank's layer has as many cations as this one. What HSE06 adds to the blank is taken from a blank with eight. No cell was tested for whether bonds still join the silica to the hafnia.", "check_against_measurements": "At this dose the method failed its check. With La, Al and Y, mean shifts from the blank were 0.165 V off, where predicting no shift gives 0.166, though the three came out in the measured order. From the stack with no layer, which wasn't the check's zero, they were 0.05 V off. The measured values were interpolated or scaled from other doses, and the other elements and quantities are unchecked at this one. No measured shift was compared for Ca. Measured with La alone, in other stacks: −55 mV for each 10¹⁴/cm² (Suarez-Segovia et al., IEEE Electron Device Letters), and −0.35 V from a cap of unknown dose (Sato et al., VLSI Symposium 2008).", "limits": "There is no silicon channel, gate metal or fixed charge, and the layer was put at the interface by hand. The potentials have no explicit long-range electrostatics. PET-MAD's energies favour large dipoles more than r²SCAN's do, so it probably exaggerates differences between layers. The slab's free faces can set its gap. The melt's height is fixed by an assumed volume for each oxide, which the added thickness mostly repeats.", "note": "This is one small glass. Its step scatters from glass to glass by 0.6 to 1.2 V, depending on the layer, so only the mean of many is a prediction. A state's shares are as the DFT code divides it among the atoms, and another division would give other shares.", "zero_of_the_shifts": "The blank only adds HfO₂ to HfO₂, which should shift nothing, yet its vacuum step lies 0.21 ± 0.05 V from that of the stack with no layer, for an unknown cause. So the zero of these shifts is unsure by about that much, and those from the blank were mostly more negative than the measured ones.", "threshold_shift_of_all_cells_V": {"mean": -0.35, "standard_error": 0.078, "cells": 127, "mean_from_the_stack_with_no_layer": -0.136}, "r2SCAN": {"vacuum_step_hafnia_less_silica_eV": -1.308, "slab_gap_eV": 3.536, "highest_filled_state_shares": {"O": 0.95, "Si": 0.04, "Hf": 0.0, "Ca": 0.01, "La": 0.0}, "lowest_empty_state_shares": {"O": 0.39, "Si": 0.0, "Hf": 0.61, "Ca": 0.0, "La": 0.0}, "threshold_shift_V": -0.574, "largest_force_left_eV_per_angstrom": 0.111, "dopants": {"Ca": {"effective_coordination_number": 4.49, "oxygen_bond_angstrom": 2.379, "share_of_its_oxygens_on_Si": 0.9, "share_of_its_oxygens_on_Hf": 0.2}, "La": {"effective_coordination_number": 5.98, "oxygen_bond_angstrom": 2.462, "share_of_its_oxygens_on_Si": 0.69, "share_of_its_oxygens_on_Hf": 0.54}}, "Si_O_Si_bridges": 41, "oxygens_on_one_Si": 14, "O_O_bonds": 0}, "structure_from_the_learned_potentials": {"cell_angstrom": [10.5, 10.5, 28.0], "elements": "O O Si O O O O Si O O O Si O O O Si O Si Si O O O O O O O Si O Si Si O O O Si O O Si O Si O Si O O O O Si O O Si O Si O O O O Si O O Si O O Si Si O O Si Si O Si Si O O O Hf O Hf O Hf Hf Hf Hf Hf O O O O O Hf O O O O O O O Hf O Hf O Hf O Hf O O Hf O Hf O Hf O O O Hf O O O O Hf O O O O O Hf O Hf Hf O O O Hf O Hf O O O O Hf O Hf O O O O Ca La O O O La Ca O O", "tags": "011101100111100111110100110110010101000001100110000011000111101100001101111222121222221211121211222122211122121111222122121211211211111122222121111111111", "positions_angstrom": [[8.967, 6.445, 8.337], [10.464, 10.498, 13.519], [1.71, 2.821, 11.731], [5.101, 6.793, 9.87], [9.405, 0.626, 8.223], [5.74, 7.429, 12.34], [9.396, 4.897, 10.52], [9.169, 3.607, 6.468], [5.308, 5.463, 5.509], [8.318, 3.585, 12.455], [5.688, 9.383, 10.715], [6.053, 7.763, 10.828], [2.534, 7.03, 10.999], [7.286, 8.563, 8.1], [1.901, 3.538, 7.75], [0.305, 0.087, 11.956], [7.569, 3.137, 14.931], [2.044, 4.367, 9.105], [8.895, 0.079, 9.636], [2.923, 9.535, 9.956], [4.008, 9.13, 7.59], [3.634, 4.753, 9.381], [6.119, 5.39, 7.942], [0.86, 5.498, 9.01], [5.369, 1.51, 11.31], [3.539, 6.751, 18.054], [3.455, 10.267, 8.585], [7.33, 1.225, 13.267], [2.336, 8.572, 11.19], [6.698, 5.622, 6.39], [3.082, 10.198, 5.428], [9.647, 0.647, 10.95], [2.336, 0.606, 7.761], [4.62, 2.185, 12.586], [7.866, 4.524, 6.043], [1.522, 1.23, 11.967], [9.377, 0.523, 6.596], [7.292, 7.122, 6.034], [1.704, 3.716, 6.147], [3.676, 7.601, 5.294], [1.979, 0.696, 6.166], [0.831, 9.19, 11.372], [2.925, 8.89, 12.781], [3.804, 6.419, 7.474], [4.608, 0.813, 9.108], [1.569, 3.421, 15.736], [7.332, 0.551, 9.733], [8.884, 2.026, 6.144], [8.414, 7.812, 9.011], [9.402, 3.874, 8.053], [4.685, 5.792, 8.665], [0.396, 0.261, 6.019], [1.699, 3.25, 10.197], [3.255, 3.098, 12.25], [2.661, 4.949, 5.584], [9.754, 5.168, 8.958], [0.123, 4.007, 5.786], [0.488, 3.666, 12.385], [7.211, 2.824, 13.358], [3.371, 6.325, 13.879], [7.565, 7.419, 10.347], [7.172, 8.71, 6.467], [9.591, 4.521, 12.097], [3.096, 3.016, 15.289], [8.358, 9.813, 6.098], [4.127, 9.036, 5.973], [3.829, 6.07, 5.891], [2.122, 2.226, 5.59], [2.814, 7.771, 14.057], [5.777, 0.431, 10.191], [5.762, 9.239, 5.801], [9.359, 9.004, 9.503], [5.999, 7.367, 17.461], [3.996, 2.902, 17.233], [0.673, 2.099, 15.466], [3.854, 9.461, 21.171], [0.353, 5.58, 22.651], [2.102, 1.625, 22.275], [3.984, 8.521, 17.153], [7.35, 4.217, 21.181], [5.433, 5.731, 18.467], [2.103, 6.877, 22.279], [9.093, 5.627, 20.7], [7.355, 8.025, 22.706], [9.09, 0.377, 20.688], [0.352, 8.023, 22.702], [3.889, 4.402, 19.024], [0.352, 4.214, 21.177], [3.887, 9.588, 19.006], [9.298, 10.08, 17.021], [3.794, 1.756, 19.004], [5.605, 8.347, 20.89], [5.44, 4.515, 16.896], [2.101, 5.626, 20.696], [8.797, 5.074, 16.655], [9.215, 5.728, 18.478], [7.35, 2.772, 22.704], [7.352, 9.463, 21.171], [9.099, 3.101, 20.888], [7.37, 3.619, 16.845], [9.101, 8.347, 20.887], [0.351, 9.462, 21.173], [7.347, 0.33, 22.646], [0.328, 9.607, 19.084], [7.466, 8.794, 17.009], [9.337, 7.767, 15.853], [9.098, 1.626, 22.274], [5.6, 3.1, 20.89], [0.097, 8.47, 17.344], [5.604, 5.629, 20.698], [5.9, 2.097, 17.417], [0.891, 4.772, 15.227], [10.313, 6.345, 14.845], [9.622, 5.803, 13.085], [3.854, 0.327, 22.644], [2.104, 3.098, 20.885], [0.352, 2.77, 22.697], [9.366, 0.79, 18.638], [5.599, 0.378, 20.686], [3.853, 8.022, 22.702], [0.62, 1.632, 18.557], [2.102, 8.347, 20.887], [8.532, 2.172, 17.513], [5.604, 6.876, 22.284], [4.329, 0.982, 13.601], [2.19, 0.464, 18.528], [5.6, 1.623, 22.274], [7.354, 10.067, 18.884], [0.257, 4.546, 19.146], [0.344, 0.33, 22.644], [5.468, 0.526, 18.578], [5.556, 9.78, 17.02], [2.033, 5.363, 18.567], [3.743, 8.678, 15.132], [1.98, 9.279, 17.121], [7.352, 9.516, 15.181], [7.349, 5.58, 22.662], [9.101, 6.878, 22.283], [3.849, 2.77, 22.704], [3.852, 4.214, 21.178], [2.099, 0.375, 20.691], [2.042, 3.794, 17.314], [3.852, 5.58, 22.653], [0.662, 6.573, 17.681], [5.738, 9.534, 13.563], [2.348, 0.528, 14.695], [8.807, 7.657, 18.314], [1.267, 7.722, 14.64], [3.253, 0.967, 16.813], [8.885, 0.832, 14.977], [4.095, 5.711, 11.999], [5.686, 3.356, 13.031], [7.325, 4.744, 18.87]]}, "structure_after_r2SCAN": {"cell_angstrom": [10.5, 10.5, 28.0], "elements": "O O Si O O O O Si O O O Si O O O Si O Si Si O O O O O O O Si O Si Si O O O Si O O Si O Si O Si O O O O Si O O Si O Si O O O O Si O O Si O O Si Si O O Si Si O Si Si O O O Hf O Hf O Hf Hf Hf Hf Hf O O O O O Hf O O O O O O O Hf O Hf O Hf O Hf O O Hf O Hf O Hf O O O Hf O O O O Hf O O O O O Hf O Hf Hf O O O Hf O Hf O O O O Hf O Hf O O O O Ca La O O O La Ca O O", "tags": "011101100111100111110100110110010101000001100110000011000111101100001101111222121222221211121211222122211122121111222122121211211211111122222121111111111", "positions_angstrom": [[8.967, 6.445, 8.337], [10.441, 10.484, 13.494], [1.662, 2.822, 11.708], [5.096, 6.803, 9.861], [9.405, 0.626, 8.223], [5.715, 7.412, 12.335], [9.357, 4.888, 10.499], [9.169, 3.607, 6.468], [5.308, 5.463, 5.509], [8.248, 3.588, 12.41], [5.666, 9.382, 10.732], [6.044, 7.764, 10.829], [2.505, 7.02, 10.966], [7.286, 8.563, 8.1], [1.901, 3.538, 7.75], [0.287, 0.08, 11.932], [7.493, 3.126, 14.888], [2.039, 4.368, 9.102], [8.88, 0.075, 9.626], [2.918, 9.536, 9.945], [4.008, 9.13, 7.59], [3.632, 4.75, 9.378], [6.119, 5.39, 7.942], [0.86, 5.498, 9.01], [5.322, 1.51, 11.303], [3.444, 6.774, 18.015], [3.455, 10.267, 8.585], [7.276, 1.226, 13.21], [2.319, 8.565, 11.16], [6.698, 5.622, 6.39], [3.082, 10.198, 5.428], [9.623, 0.647, 10.943], [2.336, 0.606, 7.761], [4.556, 2.185, 12.565], [7.866, 4.524, 6.043], [1.493, 1.229, 11.939], [9.377, 0.523, 6.596], [7.292, 7.122, 6.034], [1.704, 3.716, 6.147], [3.676, 7.601, 5.294], [1.979, 0.696, 6.166], [0.817, 9.19, 11.34], [2.91, 8.869, 12.744], [3.804, 6.419, 7.474], [4.608, 0.813, 9.108], [1.483, 3.438, 15.647], [7.314, 0.534, 9.734], [8.884, 2.026, 6.144], [8.414, 7.812, 9.011], [9.402, 3.874, 8.053], [4.685, 5.792, 8.665], [0.396, 0.261, 6.019], [1.665, 3.244, 10.175], [3.203, 3.1, 12.226], [2.661, 4.949, 5.584], [9.754, 5.168, 8.958], [0.123, 4.007, 5.786], [0.428, 3.655, 12.354], [7.15, 2.821, 13.313], [3.321, 6.305, 13.846], [7.558, 7.435, 10.35], [7.172, 8.71, 6.467], [9.533, 4.511, 12.07], [3.013, 3.035, 15.216], [8.358, 9.813, 6.098], [4.127, 9.036, 5.973], [3.829, 6.07, 5.891], [2.122, 2.226, 5.59], [2.765, 7.751, 14.015], [5.761, 0.426, 10.2], [5.762, 9.239, 5.801], [9.359, 9.005, 9.493], [5.901, 7.379, 17.394], [3.898, 2.933, 17.167], [0.597, 2.106, 15.393], [3.756, 9.521, 21.104], [0.254, 5.64, 22.584], [2.003, 1.685, 22.207], [3.889, 8.534, 17.115], [7.251, 4.277, 21.114], [5.323, 5.754, 18.398], [2.004, 6.937, 22.212], [8.994, 5.688, 20.632], [7.256, 8.085, 22.638], [8.992, 0.437, 20.62], [0.254, 8.083, 22.634], [3.786, 4.428, 18.954], [0.253, 4.274, 21.109], [3.786, 9.62, 18.948], [9.206, 10.102, 16.96], [3.688, 1.789, 18.931], [5.506, 8.407, 20.823], [5.344, 4.545, 16.832], [2.003, 5.686, 20.628], [8.692, 5.101, 16.588], [9.116, 5.758, 18.409], [7.251, 2.832, 22.636], [7.253, 9.523, 21.104], [9.0, 3.161, 20.82], [7.264, 3.642, 16.787], [9.003, 8.407, 20.82], [0.252, 9.522, 21.105], [7.248, 0.39, 22.578], [0.236, 9.635, 19.019], [7.366, 8.813, 16.957], [9.265, 7.801, 15.787], [8.999, 1.686, 22.206], [5.502, 3.16, 20.822], [0.006, 8.492, 17.28], [5.505, 5.689, 20.63], [5.79, 2.119, 17.343], [0.793, 4.777, 15.123], [10.232, 6.372, 14.782], [9.537, 5.807, 13.033], [3.755, 0.387, 22.577], [2.005, 3.158, 20.817], [0.254, 2.83, 22.629], [9.272, 0.819, 18.57], [5.501, 0.438, 20.618], [3.754, 8.082, 22.634], [0.519, 1.656, 18.456], [2.004, 8.408, 20.82], [8.408, 2.194, 17.471], [5.505, 6.936, 22.216], [4.261, 0.982, 13.575], [2.083, 0.489, 18.462], [5.501, 1.683, 22.207], [7.256, 10.106, 18.827], [0.159, 4.585, 19.081], [0.245, 0.39, 22.577], [5.365, 0.556, 18.504], [5.458, 9.793, 16.97], [1.931, 5.381, 18.491], [3.677, 8.657, 15.095], [1.886, 9.298, 17.053], [7.268, 9.54, 15.14], [7.25, 5.64, 22.594], [9.002, 6.938, 22.216], [3.75, 2.83, 22.636], [3.754, 4.274, 21.111], [2.001, 0.435, 20.624], [1.94, 3.838, 17.222], [3.753, 5.64, 22.586], [0.565, 6.59, 17.6], [5.662, 9.529, 13.544], [2.272, 0.515, 14.652], [8.716, 7.684, 18.252], [1.209, 7.719, 14.568], [3.164, 0.984, 16.762], [8.82, 0.843, 14.922], [4.077, 5.713, 11.975], [5.625, 3.356, 13.002], [7.226, 4.771, 18.806]]}, "run_times": ["melt and quench of 2 cells with the learned potential PET-MAD, 64 runs (153 atoms): 2,078 to 5,791 s each on 4 vCPUs (AMD EPYC, Intel Xeon).", "r²SCAN relaxation, 127 runs (153 atoms): 92 to 796 s each on 16 vCPUs (AMD EPYC, Intel Xeon).", "HSE06 single point, 4 runs (153 atoms): 467 to 1,190 s each on 16 vCPUs (AMD EPYC, Intel Xeon)."]}